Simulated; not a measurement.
{"formula": "CaMn2(P2O7)2", "space_group": "P1", "property": "Bader charges", "method": {"name": "r²SCAN+U (U = 1.7 eV on Mn), with Bader's analysis of the density", "program": "our DFT code", "known_error": "In our tests on over 100 crystals, our DFT code's and VASP's mean charges of an element differed by 0.01 e in the median, and by about 0.3 e at most, in perchlorates, where our DFT code's match a calculation with all the electrons."}, "notes": ["Sites are numbered by element in the order of the structure's list, and are given only where an element's atoms differ by 0.05 e or more.", "A Bader charge is not an oxidation state: in a salt it's usually smaller, and in an alloy it also counts how the atoms share the space.", "Our own script averages the atoms' charges, and gives any maximum of the density on a bond between two like atoms of a non-metal or metalloid to those atoms.", "The remaining notes are on the crystal's structure and ground state.", "In our tests on oxides, the gap in r²SCAN with a U missed measured ones by 0.5 eV on average, and was about as often too wide as too narrow.", "r²SCAN+U can choose the wrong magnetic order, or give one to a crystal that really has none."], "caution": "The crystal's structure or ground state is in some doubt; see the notes after the results.", "structure": {"cell": {"a": 5.108, "b": 6.163, "c": 9.363, "alpha": 102.34, "beta": 98.05, "gamma": 105.08}, "sites": [["Ca", "1a", 0.0037, 0.0031, 0.0024], ["Mn", "1a", 0.4565, 0.4939, 0.3357], ["Mn", "1a", 0.9039, 0.9721, 0.6042], ["P", "1a", 0.0449, 0.4974, 0.586], ["P", "1a", 0.3275, 0.969, 0.3632], ["P", "1a", 0.4255, 0.8991, 0.82], ["P", "1a", 0.917, 0.5557, 0.1197], ["O", "1a", 0.0877, 0.394, 0.147], ["O", "1a", 0.1016, 0.8246, 0.2169], ["O", "1a", 0.187, 0.0103, 0.4925], ["O", "1a", 0.1972, 0.4653, 0.4603], ["O", "1a", 0.2186, 0.0309, 0.7933], ["O", "1a", 0.2642, 0.6294, 0.7365], ["O", "1a", 0.4735, 0.1867, 0.3216], ["O", "1a", 0.5108, 0.9246, 0.9843], ["O", "1a", 0.5334, 0.8315, 0.3898], ["O", "1a", 0.658, 0.5091, 0.185], ["O", "1a", 0.686, 0.961, 0.7562], ["O", "1a", 0.8428, 0.6382, 0.557], ["O", "1a", 0.8698, 0.593, 0.9676], ["O", "1a", 0.8779, 0.2722, 0.6106]], "relaxed_in": "r²SCAN+U (U = 1.7 eV on Mn)", "starting_structure": "a calculated one from the Materials Project"}, "values": {"mean_charges_e": {"Ca": 1.68, "Mn": 1.97, "P": 3.89, "O": -1.51}, "charges_of_unlike_sites_e": {"O1": -1.55, "O2": -1.62, "O3": -1.49, "O4": -1.49, "O5": -1.54, "O6": -1.6, "O7": -1.46, "O8": -1.55, "O9": -1.48, "O10": -1.46, "O11": -1.5, "O12": -1.47, "O13": -1.53, "O14": -1.44}, "mean_basin_volumes_Å3": {"Ca": 13.0, "Mn": 8.1, "P": 2.8, "O": 16.0}}, "ground_state": {"method": "r²SCAN+U", "program": "our DFT code", "energy_above_hull_meV_per_atom": 49, "magnetic_order": "ferromagnetic", "kind_of_order_is_decided_in_this_method": false}, "notes_on_the_results": {"notes": ["The basins leave out 3% of the cell, where the density is under 0.001 electrons per bohr³.", "The remaining notes are on the crystal's structure and ground state.", "Another structure of this formula, one from the Materials Project in space group P1 too but with its atoms arranged differently, lies 22 meV per atom below the crystal.", "The magnetic order is undecided, since the lowest states are too close to rank with confidence.", "The gap depends on the order: in r²SCAN+U and on the same k-points, another state, with opposed spins and no net moment, has a gap that is 0.05 eV wider."]}, "run_times": {"this_property": ["Our DFT code, r²SCAN+U single point with Bader charges (21 atoms, 144 k-points, spin-polarised): 96 s on 16 vCPUs (AMD EPYC)."]}}